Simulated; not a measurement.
{"material": "amorphous SiO₂/largely crystalline HfO₂ with an oxide layer of 50% B and 50% Ra", "family": "dipole layers between amorphous silica and largely crystalline hafnia", "design": {"dopant": "Ra", "codopant": "B", "share": 50}, "added_cations_1e14_per_cm2": {"B": 3.63, "Ra": 3.63}, "method": "Learned potentials made this structure. NEP89 quenched the two films, and PET-MAD relaxed them, and then, with every mass set to 25 u, melted the middle of the stack at 5000 K, held it at 3200 K for 4.5 ps, cooled it to 1400 K in 9 ps and then to 100 K, and relaxed it. r²SCAN at 500 eV (PAW, Γ point, dipole correction) then relaxed it for up to 12 steps, towards 0.12 eV/Å. Atoms tagged 0 stayed where the potentials put them, and those tagged 2 moved as one body. The undoped stacks' and crystalline oxides' values were calculated beforehand in the DFT code, with the same PAW files. A threshold shift is the vacuum step of a blank, which is the same stack with a layer of HfO₂, less this stack's.", "check_against_measurements": "This method missed its check: for six elements, differences between mean shifts were 0.32 V off, where 0.25 was allowed and predicting no change gives 0.44. That supports a large change's direction, and not its size. The other quantities are unchecked. No measured shift was compared for B. No measured shift was compared for Ra.", "limits": "There is no silicon channel, gate metal or fixed charge, and the layer was put at the interface by hand. The potentials have no explicit long-range electrostatics. PET-MAD's energies favour large dipoles more than r²SCAN's do, so it probably exaggerates differences between layers. The slab's free faces can set its gap. The melt's height is fixed by an assumed volume for each oxide, which the added thickness mostly repeats.", "note": "This is one small glass. Its step scatters from glass to glass by 0.6 to 1.2 V, depending on the layer, so only the mean of many is a prediction. A state's shares are as the DFT code divides it among the atoms, and another division would give other shares.", "zero_of_the_shifts": "The blank only adds HfO₂ to HfO₂, which should shift nothing, yet its vacuum step lies 0.26 ± 0.05 V from that of the stack with no layer, for an unknown cause. So the zero of these shifts is unsure by about that much, and those from the blank were mostly more negative than the measured ones.", "threshold_shift_of_all_cells_V": {"mean": -0.933, "standard_error": 0.08, "cells": 128, "mean_from_the_stack_with_no_layer": -0.669}, "r2SCAN": {"vacuum_step_hafnia_less_silica_eV": 0.085, "slab_gap_eV": 3.893, "highest_filled_state_shares": {"O": 0.95, "Si": 0.0, "Hf": 0.04, "Ra": 0.0, "B": 0.0}, "lowest_empty_state_shares": {"O": 0.65, "Si": 0.32, "Hf": 0.01, "Ra": 0.02, "B": 0.01}, "threshold_shift_V": -1.712, "largest_force_left_eV_per_angstrom": 0.074, "dopants": {"B": {"effective_coordination_number": 2.97, "oxygen_bond_angstrom": 1.373, "share_of_its_oxygens_on_Si": 0.42, "share_of_its_oxygens_on_Hf": 0.58}, "Ra": {"effective_coordination_number": 6.85, "oxygen_bond_angstrom": 2.877, "share_of_its_oxygens_on_Si": 0.3, "share_of_its_oxygens_on_Hf": 0.85}}, "Si_O_Si_bridges": 41, "oxygens_on_one_Si": 13, "O_O_bonds": 0}, "structure_from_the_learned_potentials": {"cell_angstrom": [10.5, 10.5, 29.0], "elements": "O O O Si O Si Si Si O O O O O O Si O Si Si O O O O O O Si O Si O O Si Si Si O Si O O O Si Si O O O O O O O O Si O O O Si O Si O O O O O O Si O Si O Si O Si O Si O Si O O O O O O O Hf O O O O O O Hf Hf Hf O Hf O Hf O O Hf O O O O O O O O O O Hf O O Hf O O O O Hf O Hf Hf O O O O Hf O Hf O O Hf O O O Hf Hf O O Hf Hf Hf Hf O Hf Hf O O Hf Ra O Ra O O O B O O O Ra B Ra O B O B O", "tags": "101000111111111001111000110001010101111100111011101011100000001001110000112112112122122211111222121211211222112211112222212112211111212222212221111111111111111111", "positions_angstrom": [[4.463, 6.214, 10.41], [4.009, 0.845, 5.614], [9.796, 0.897, 12.268], [4.506, 9.771, 5.729], [3.148, 3.468, 6.081], [2.521, 4.906, 6.677], [3.601, 5.041, 9.638], [8.436, 3.047, 8.891], [4.752, 5.781, 14.724], [0.636, 4.659, 12.543], [7.502, 7.138, 15.898], [8.761, 8.977, 12.387], [2.244, 4.959, 10.511], [3.201, 4.768, 13.024], [4.856, 9.637, 13.884], [4.399, 2.02, 7.974], [7.486, 9.611, 5.92], [4.866, 9.22, 11.009], [5.901, 10.416, 14.813], [3.342, 8.724, 11.015], [7.457, 0.038, 10.686], [7.993, 0.663, 5.779], [10.472, 0.589, 6.163], [8.596, 8.468, 5.506], [1.786, 8.279, 11.32], [5.294, 9.793, 9.589], [9.773, 7.464, 6.062], [3.448, 8.718, 5.017], [9.188, 4.302, 8.191], [10.09, 9.897, 12.91], [3.411, 1.947, 6.676], [3.496, 4.662, 14.648], [0.634, 7.739, 5.172], [8.874, 2.175, 11.941], [2.069, 1.305, 7.334], [0.96, 9.379, 12.162], [4.892, 7.974, 13.732], [7.943, 9.043, 11.01], [2.004, 5.322, 12.078], [5.688, 1.61, 10.386], [2.666, 6.396, 5.969], [0.243, 10.16, 8.559], [8.869, 8.551, 9.791], [8.925, 2.796, 10.434], [9.069, 3.346, 13.039], [9.349, 5.873, 5.989], [6.362, 8.146, 11.079], [10.274, 4.177, 13.837], [0.978, 8.016, 9.935], [8.902, 1.745, 8.057], [6.815, 3.164, 8.69], [9.834, 4.478, 6.702], [4.513, 3.748, 9.906], [5.356, 2.607, 9.149], [10.193, 9.744, 14.473], [1.863, 9.152, 6.858], [10.144, 7.732, 7.638], [6.03, 9.548, 5.147], [9.42, 3.087, 5.897], [0.948, 4.583, 6.851], [9.185, 1.55, 6.457], [3.348, 5.159, 8.035], [6.002, 6.668, 10.084], [7.209, 9.273, 7.483], [2.166, 7.961, 5.743], [5.143, 10.098, 12.31], [10.31, 8.631, 8.972], [7.091, 5.678, 10.563], [1.078, 0.036, 7.219], [4.611, 9.432, 7.326], [5.838, 8.989, 8.281], [5.655, 7.423, 8.669], [3.08, 8.528, 19.419], [0.419, 1.884, 17.753], [1.712, 4.346, 23.93], [2.3, 5.159, 15.597], [0.51, 7.909, 20.239], [4.151, 0.837, 23.98], [6.146, 7.191, 17.382], [5.787, 4.845, 20.328], [1.747, 2.6, 21.973], [9.631, 5.479, 14.552], [1.711, 0.846, 23.927], [6.964, 7.841, 23.931], [8.512, 0.288, 19.33], [5.589, 4.34, 22.457], [0.341, 4.343, 22.455], [8.257, 6.089, 23.555], [0.425, 1.056, 20.295], [9.357, 2.097, 19.179], [5.526, 7.907, 20.338], [3.895, 6.167, 19.858], [1.89, 6.945, 12.232], [4.154, 4.339, 23.981], [5.588, 0.838, 22.458], [9.402, 0.842, 23.983], [8.157, 2.252, 17.462], [1.749, 9.591, 21.972], [10.124, 7.072, 17.423], [9.405, 4.341, 23.98], [3.916, 3.16, 15.032], [4.802, 5.991, 18.168], [9.72, 2.594, 22.165], [8.337, 7.487, 19.948], [6.226, 2.179, 16.105], [8.255, 9.589, 23.556], [9.725, 9.594, 22.167], [4.472, 2.589, 22.167], [7.435, 9.231, 19.983], [0.545, 4.182, 20.142], [6.999, 6.092, 21.971], [9.723, 6.092, 22.161], [2.16, 1.32, 16.313], [1.42, 3.522, 16.603], [10.449, 4.581, 17.455], [4.331, 1.215, 15.721], [8.254, 2.591, 23.557], [4.474, 9.588, 22.164], [7.0, 9.586, 21.974], [6.964, 4.343, 23.927], [1.713, 7.84, 23.924], [4.5, 9.925, 19.21], [1.75, 6.088, 21.968], [0.402, 6.125, 19.076], [2.776, 3.217, 18.043], [4.474, 6.089, 22.164], [0.338, 0.845, 22.457], [5.818, 0.457, 20.262], [4.509, 0.382, 17.468], [3.358, 4.278, 20.358], [8.877, 5.706, 16.459], [2.111, 2.849, 19.894], [9.405, 7.839, 23.977], [4.658, 7.762, 16.061], [0.341, 7.84, 22.452], [5.592, 7.838, 22.457], [3.005, 6.088, 23.553], [3.004, 2.59, 23.556], [4.154, 7.838, 23.981], [7.618, 5.554, 20.056], [3.005, 9.588, 23.555], [6.997, 2.589, 21.974], [6.961, 0.84, 23.927], [1.468, 9.684, 19.821], [5.54, 2.817, 18.79], [0.517, 3.168, 14.809], [6.724, 4.76, 13.055], [7.763, 4.012, 15.866], [3.483, 10.246, 14.468], [7.469, 5.728, 18.057], [1.298, 0.879, 17.271], [6.409, 9.021, 18.188], [7.257, 1.862, 12.143], [1.17, 10.104, 17.783], [1.653, 8.118, 15.924], [7.4, 2.832, 16.433], [8.164, 10.154, 16.183], [2.211, 6.185, 18.682], [4.771, 7.174, 14.863], [8.429, 3.765, 19.82], [6.73, 1.139, 11.093], [2.996, 0.73, 19.788]]}, "structure_after_r2SCAN": {"cell_angstrom": [10.5, 10.5, 29.0], "elements": "O O O Si O Si Si Si O O O O O O Si O Si Si O O O O O O Si O Si O O Si Si Si O Si O O O Si Si O O O O O O O O Si O O O Si O Si O O O O O O Si O Si O Si O Si O Si O Si O O O O O O O Hf O O O O O O Hf Hf Hf O Hf O Hf O O Hf O O O O O O O O O O Hf O O Hf O O O O Hf O Hf Hf O O O O Hf O Hf O O Hf O O O Hf Hf O O Hf Hf Hf Hf O Hf Hf O O Hf Ra O Ra O O O B O O O Ra B Ra O B O B O", "tags": "101000111111111001111000110001010101111100111011101011100000001001110000112112112122122211111222121211211222112211112222212112211111212222212221111111111111111111", "positions_angstrom": [[4.481, 6.228, 10.404], [4.009, 0.845, 5.614], [9.719, 0.98, 12.281], [4.506, 9.771, 5.729], [3.148, 3.468, 6.081], [2.521, 4.906, 6.677], [3.6, 5.067, 9.645], [8.42, 3.054, 8.895], [4.696, 5.96, 14.63], [0.569, 4.737, 12.448], [7.431, 7.232, 15.683], [8.745, 9.008, 12.364], [2.215, 5.041, 10.462], [3.151, 4.852, 12.953], [4.849, 9.82, 13.847], [4.399, 2.02, 7.974], [7.486, 9.611, 5.92], [4.858, 9.262, 11.014], [5.895, 10.598, 14.766], [3.324, 8.793, 11.014], [7.434, 0.07, 10.666], [7.993, 0.663, 5.779], [10.472, 0.589, 6.163], [8.596, 8.468, 5.506], [1.76, 8.354, 11.297], [5.291, 9.79, 9.575], [9.773, 7.464, 6.062], [3.448, 8.718, 5.017], [9.188, 4.302, 8.191], [10.055, 9.974, 12.877], [3.411, 1.947, 6.676], [3.441, 4.855, 14.571], [0.634, 7.739, 5.172], [8.783, 2.257, 11.957], [2.069, 1.305, 7.334], [0.902, 9.482, 12.063], [4.895, 8.15, 13.661], [7.928, 9.089, 10.991], [1.952, 5.402, 12.027], [5.658, 1.606, 10.355], [2.666, 6.396, 5.969], [0.243, 10.16, 8.559], [8.86, 8.588, 9.774], [8.897, 2.814, 10.425], [8.981, 3.463, 13.01], [9.349, 5.873, 5.989], [6.348, 8.176, 11.085], [10.225, 4.276, 13.761], [0.991, 8.03, 9.898], [8.902, 1.745, 8.057], [6.803, 3.169, 8.664], [9.834, 4.478, 6.702], [4.479, 3.756, 9.882], [5.345, 2.625, 9.152], [10.181, 9.818, 14.434], [1.863, 9.152, 6.858], [10.144, 7.732, 7.638], [6.03, 9.548, 5.147], [9.42, 3.087, 5.897], [0.948, 4.583, 6.851], [9.185, 1.55, 6.457], [3.348, 5.159, 8.035], [6.016, 6.683, 10.079], [7.209, 9.273, 7.483], [2.166, 7.961, 5.743], [5.143, 10.221, 12.254], [10.3, 8.636, 8.976], [7.165, 5.749, 10.506], [1.078, 0.036, 7.219], [4.611, 9.432, 7.326], [5.838, 8.989, 8.281], [5.655, 7.423, 8.669], [3.071, 8.826, 19.422], [0.328, 2.11, 17.59], [1.718, 4.69, 23.849], [2.214, 5.418, 15.448], [0.498, 8.245, 20.155], [4.157, 1.181, 23.898], [6.148, 7.438, 17.234], [5.768, 5.186, 20.261], [1.754, 2.943, 21.892], [9.59, 5.601, 14.455], [1.717, 1.19, 23.845], [6.97, 8.184, 23.849], [8.54, 0.526, 19.196], [5.595, 4.684, 22.375], [0.347, 4.686, 22.373], [8.263, 6.433, 23.473], [0.418, 1.413, 20.192], [9.311, 2.363, 19.032], [5.536, 8.305, 20.267], [3.868, 6.486, 19.788], [1.842, 7.023, 12.204], [4.16, 4.683, 23.899], [5.595, 1.182, 22.376], [9.408, 1.186, 23.901], [8.075, 2.517, 17.374], [1.756, 9.934, 21.891], [10.074, 7.309, 17.341], [9.411, 4.685, 23.899], [3.758, 3.365, 15.068], [4.811, 6.321, 18.123], [9.726, 2.937, 22.083], [8.342, 7.756, 19.87], [6.136, 2.431, 16.038], [8.261, 9.932, 23.474], [9.731, 9.938, 22.085], [4.478, 2.932, 22.086], [7.439, 9.498, 19.89], [0.535, 4.542, 20.075], [7.005, 6.435, 21.89], [9.729, 6.435, 22.08], [2.133, 1.538, 16.251], [1.426, 3.735, 16.48], [10.44, 4.799, 17.352], [4.303, 1.408, 15.668], [8.26, 2.934, 23.476], [4.48, 9.932, 22.083], [7.006, 9.929, 21.892], [6.97, 4.687, 23.846], [1.719, 8.183, 23.843], [4.505, 10.206, 19.189], [1.756, 6.431, 21.887], [0.381, 6.456, 19.018], [2.703, 3.482, 17.971], [4.48, 6.432, 22.083], [0.344, 1.188, 22.376], [5.834, 0.769, 20.179], [4.48, 0.595, 17.406], [3.337, 4.598, 20.264], [8.889, 5.897, 16.415], [2.069, 3.172, 19.828], [9.411, 8.183, 23.896], [4.578, 7.944, 15.967], [0.347, 8.184, 22.371], [5.598, 8.182, 22.376], [3.011, 6.432, 23.471], [3.01, 2.934, 23.474], [4.16, 8.182, 23.9], [7.6, 5.826, 19.968], [3.011, 9.931, 23.473], [7.003, 2.933, 21.893], [6.967, 1.183, 23.846], [1.468, 10.008, 19.749], [5.442, 3.126, 18.76], [0.469, 3.275, 14.732], [7.072, 5.494, 13.286], [7.688, 4.254, 15.78], [3.464, 10.413, 14.406], [7.484, 6.02, 17.965], [1.241, 1.111, 17.181], [6.467, 9.238, 18.061], [7.193, 1.892, 12.136], [1.125, 10.353, 17.72], [1.674, 8.361, 15.88], [7.304, 3.089, 16.354], [8.192, 10.474, 16.186], [2.182, 6.531, 18.597], [4.713, 7.347, 14.78], [8.41, 4.045, 19.698], [6.692, 1.162, 11.096], [3.005, 1.036, 19.724]]}, "run_times": ["melt and quench of 2 cells with the learned potential PET-MAD, 64 runs (162 atoms): 3,363 to 5,382 s each on 4 vCPUs (AMD EPYC).", "r²SCAN relaxation, 128 runs (162 atoms): 277 to 1,927 s each on 16 vCPUs (AMD EPYC, Intel Xeon).", "HSE06 single point, 4 runs (162 atoms): 402 to 919 s each on 16 vCPUs (AMD EPYC, Intel Xeon)."]}